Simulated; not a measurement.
{"formula": "C5H12N8O8", "space_group": "I-4", "property": "effective masses", "method": {"name": "r²SCAN+rVV10 without spin–orbit coupling or phonons, as the bare bands' conductivity masses, averaged over each edge's carriers at 300 K", "program": "The DFT code and BoltzTraP2 26.3.1"}, "notes": ["A carrier's mass is the harmonic mean over directions.", "The distance to the next band is the least at one k-point, among the states within 0.1 eV of the edge.", "Values are capped at 50 mₑ. A heavier mass is only rough, and the interpolation's noise can make it far too light.", "Coordinates of k are in the reciprocal axes of the conventional cell.", "The remaining notes are on the crystal's structure and ground state.", "In a crystal of molecules, the gap in r²SCAN+rVV10 was typically 35 to 45% narrower than by G₀W₀ in our tests."], "values": {"electron_mass_mₑ": 3.6, "electron_masses_by_direction_mₑ": {"in the ab plane": 3.4, "along c": 4.0}, "electron_density_of_states_mass_mₑ": 4.5, "effective_density_of_conduction_states_at_300_K_per_cm3": 2.4e+20, "conduction_bottom_at": "near k = (0, 0, 0.52)", "distance_to_the_next_conduction_band_eV": 0.15, "hole_mass_mₑ": 6.4, "hole_masses_by_direction_mₑ": {"in the ab plane": 4.4, "along c": "over 50"}, "hole_density_of_states_mass_mₑ": 10, "effective_density_of_valence_states_at_300_K_per_cm3": 8.4e+20, "valence_top_at": "zone-boundary point k = (0.5, 0.5, 0.5)", "distance_to_the_next_valence_band_eV": 0.0}, "structure": {"cell": {"a": 9.562, "c": 5.993}, "sites": [["C", "2a", 0, 0, 0], ["C", "8g", 0.0188, 0.1265, 0.1557], ["H", "8g", 0.0486, 0.6829, 0.9879], ["H", "8g", 0.0728, 0.8646, 0.2635], ["H", "8g", 0.1099, 0.1118, 0.2628], ["O", "8g", 0.0593, 0.6581, 0.5638], ["O", "8g", 0.2352, 0.2461, 0.5556], ["N", "8g", 0.0337, 0.2599, 0.0438], ["N", "8g", 0.1573, 0.3206, 0.0101]], "relaxed_in": "r²SCAN+rVV10", "starting_structure": "a measured one from the Crystallography Open Database"}, "ground_state": {"method": "r²SCAN+rVV10", "program": "dft", "energy_above_hull_meV_per_atom": 570, "magnetic_order": "none"}, "notes_on_the_results": {"notes": ["Holes, whose edge lies at the zone-boundary point k = (0.5, 0.5, 0.5): 4.42 mₑ in the ab plane and 58 along c, with a harmonic mean of 6.38. Their density-of-states mass, with all bands and valleys, is 10.4 mₑ. At the edge's own wavevector, the next band lies 0.26 eV lower. Among the states within 0.1 eV of the edge, that vertical distance falls to zero.", "The remaining notes are on the crystal's structure and ground state.", "Its volume ends 7% smaller than in the measured structure from which it began. The calculation leaves out thermal and zero-point expansion."], "on_the_method": {"known_error": "We have no test on crystals of molecules or on bands as narrow as its electrons' and holes', whose masses depend strongly on the functional, and whose real carriers often hop as small polarons."}}, "run_times": {"this_property": ["r²SCAN+rVV10 single point with band energies, 4 runs (33 atoms, 32 k-points): from 7 s (bands at 31 k-points) to 30 s (bands at 320 k-points) on 16 vCPUs (AMD EPYC), summing to 78 s.", "r²SCAN+rVV10 single point with band energies (33 atoms, 32 k-points, bands at 1 k-point): 9 s on 4 vCPUs (Intel Xeon).", "BoltzTraP2, band interpolation and Boltzmann transport (33 atoms, 9 bands, 196 irreducible k-points): 5 s on 4 vCPUs (AMD EPYC).", "Together these used 22 vCPU-minutes."]}}